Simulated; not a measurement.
{"formula": "Cu3SbSe4", "space_group": "I-42m", "property": "the elastic constants, and the bulk, shear and Young's moduli", "method": {"name": "small strains, starting from the crystal as relaxed in SCAN", "program": "VASP 6.6.1", "run_in": "SCAN", "as_run": ["VASP strained the relaxed crystal, in SCAN."], "in_general": "The cell is strained slightly along each independent direction, its atoms are relaxed, and the elastic constants are read from the stresses, in the ground state's own method and magnetic order. The moduli are Hill's means for a dense polycrystal at 0 K. They say how a perfect crystal gives at first, and nothing of when it yields or breaks. Our DFT code, VASP or ABINIT gives the forces and stresses, and our own scripts fit the constants to them. Outside our DFT code they also relax the atoms, and they correct VASP's stress for its cutoff."}, "notes": ["VASP strained the relaxed crystal, in SCAN."], "values": {"bulk_modulus_in_GPa": 66, "shear_modulus_in_GPa": 23, "Young's_modulus_in_GPa": 62}, "structure": {"cell": {"a": 5.656, "c": 11.251}, "sites": [["Cu", "2a", 0, 0, 0], ["Cu", "4d", 0, 0.5, 0.25], ["Sb", "2b", 0, 0, 0.5], ["Se", "8i", 0.2317, 0.2317, 0.1346]], "relaxed_in": "SCAN", "starting_structure": "a measured one from the Crystallography Open Database"}, "notes_on_the_results": {"notes": ["Elastic constants in GPa (atoms relaxed under strains of about 2%, x along a and y in the plane of a and b): C₁₁ = 86.6, C₁₂ = 56.0, C₁₃ = 55.8, C₃₃ = 84.8, C₄₄ = 31.9, C₆₆ = 29.7.", "A polycrystal, by Hill's mean: bulk modulus 65.9 GPa, shear modulus 23.3 GPa, Young's modulus 62.4 GPa, Poisson's ratio 0.34."]}, "run_times": {"this_calculation": ["The learned potential PET-OMat, finite-difference Hessian to precondition DFT's relaxation, 4 runs (8 atoms): 7 to 8 s each on 4 vCPUs (AMD EPYC), summing to 31 s.", "VASP, SCAN relaxation in a fixed cell for the elastic constants, 4 runs (8 atoms, 12×12×12 k-mesh): from 25 min (5 steps) to 42 min (6 steps) on 32 vCPUs, summing to 2.2 h.", "Together these used 72 vCPU-hours."]}}